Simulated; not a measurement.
{"formula": "SrPTe3", "space_group": "P2_1/c", "property": "point defect", "of": {"defect": "P vacancy"}, "method": {"name": "HSE06 supercell at one k-point, with the atoms held where r²SCAN+rVV10 left them after a search in PBEsol, and corrected for its size", "program": "VASP 6.6.1, with our DFT code for the band gap and the permittivities, and pydefect 0.10.1 for the correction"}, "notes": ["Charges from +3 to −1 were calculated, in a supercell of 60 atoms whose images lie 11.2 Å apart. There, at one mean-value k-point, away from Γ, VASP relaxed 15 defect structures with PBEsol, and then, with r²SCAN+rVV10, the best at each charge that the defect held. A relaxation stops, often at its first step in the second functional, once it is predicted to gain under 4 meV more in the first or 8 meV in the second, and that gain is counted. One that runs out of steps may have up to 50 meV left. The size correction (after Kumagai and Oba) uses a static permittivity of 11.3 to 13.6 by axis.", "The remaining notes are on the crystal's structure and ground state.", "The gap in r²SCAN+rVV10 is typically 20 to 30% too narrow, by our tests."], "caution": "Some of these results are doubtful; see the notes after them.", "structure": {"cell": {"a": 7.653, "b": 8.181, "c": 12.729, "beta": 124.59}, "sites": [["Sr", "4e", 0.2223, 0.1022, 0.2546], ["P", "4e", 0.1124, 0.6027, 0.0591], ["Te", "4e", 0.1226, 0.1913, 0.9482], ["Te", "4e", 0.2696, 0.715, 0.9503], ["Te", "4e", 0.3774, 0.0102, 0.7705]], "relaxed_in": "r²SCAN+rVV10", "starting_structure": "a calculated one from the Alexandria database"}, "values": {"host_band_gap_eV": 1.85, "stable_charges": null, "transition_levels": [{"charges": "+1/-1", "above_valence_band_eV": 1.15, "below_conduction_band_eV": 0.7}]}, "ground_state": {"method": "r²SCAN+rVV10", "program": "our DFT code", "energy_above_hull_meV_per_atom": 32, "magnetic_order": "none"}, "notes_on_the_results": {"notes": ["VASP then ran HSE06 on four of the defect's structures and on the perfect cell, with the atoms held. Those are the states that were stable in r²SCAN or might become so, and the hybrid hasn't tested any other charge. The valence-band top is the perfect cell's highest level, moved by r²SCAN's step from its k-point to the true top, and the gap of 1.9 eV is HSE06's by our DFT code. These values leave out spin–orbit coupling, which narrows the ground state's gap by 0.06 eV.", "The study in r²SCAN has these doubts. A separate search, for the crystal's doping limits, found this defect lower, with a formation energy at the valence-band top of 5.79 eV at a charge of −3. So which charges are stable isn't settled, nor is any level or energy that this undercuts. The hybrid ran only on its structures, so a level beside a charge of −3 isn't settled here either.", "As the Fermi level rises through the gap, the defect's charge seems to go from +1 to −1. (+1/−1) lies 1.15 eV above the valence-band top and 0.70 eV below the conduction-band bottom. It takes more than one electron at once (negative U), and there the charge 0 lies 0.10 eV higher.", "Counting from the valence-band top, the study from r²SCAN+rVV10's energies, in the same gap, has (+1/−1) at 1.11 eV.", "At a charge of +1, one Te atom nearby moves 2.0 Å, into the empty site, and then has 1 P at 2.59 Å and 2 Te at 2.80 to 2.94 Å, and 5 atoms have between them formed 1 P–Te bond of 2.59 Å and 3 Te–Te bonds of 2.80 to 3.17 Å. At a charge of −1, one Te atom nearby moves 1.6 Å towards the site, and then has 2 Te at 2.82 Å, 1 P at 3.34 Å and 1 Sr at 3.37 Å.", "At a charge of +1 it has in effect become Te on P's site beside a vacancy of Te. No barrier to that change was calculated, so a plain vacancy may persist, with other levels. Only the nearest neighbours are listed, so longer bonds may be left out."], "on_the_method": {"known_error": "This sort of defect wasn't checked systematically, but donors' levels deeper than 0.1 eV were 0.3 eV from measured ones on average, and anion vacancies' 0.5 eV."}}, "run_times": {"this_property": ["Our DFT code, r²SCAN single point (20 atoms, 18 k-points): 14 s on 4 vCPUs (Intel Xeon).", "Our DFT code, r²SCAN single point (20 atoms, 60 k-points): 16 s on 16 vCPUs (AMD EPYC).", "Our DFT code, r²SCAN single point with band energies, 4 runs (20 atoms): from 18 s (36 k-points, bands at 4 k-points) to 29 s (18 k-points, bands at 70 k-points) on 16 vCPUs, summing to 96 s.", "Our DFT code, r²SCAN single point with band energies (20 atoms, 18 k-points, bands at 8 k-points): 21 s on 4 vCPUs (Intel Xeon).", "Our DFT code, HSE06 single point with band energies (20 atoms, 24 k-points, bands at 6 k-points): 9.5 min on 32 vCPUs (Intel Xeon).", "Our DFT code, r²SCAN DFPT Γ-point phonons, permittivity and Born charges with their ground state (20 atoms, 24 k-points, further k-points of its own for the field's response): 1.8 min on 16 vCPUs (AMD EPYC).", "pydefect, finite-size charge corrections, 19 runs: 2 to 3 s each on 4 vCPUs (AMD EPYC), summing to 42 s.", "Its runs, timed or not, include those on the perfect crystal, and the semilocal search for the defect's structures."]}}